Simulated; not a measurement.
{"formula": "Ti3Rh2Pt", "space_group": "P4/mmm", "property": "plasma frequency and Fermi velocity", "method": {"name": "r²SCAN", "program": "The DFT code and BoltzTraP2 26.3.1", "known_error": "In our tests on 28 metals, its plasma frequencies missed the measured ones by 13% in the median and were mostly too high, most of all in the magnets Fe and FeSn, at 1.7 and 2.6 times the measured."}, "notes": ["BoltzTraP2 interpolated the bands from 765 irreducible k-points. The sums over the Fermi surface are at 300 K, without spin–orbit coupling. The plasma frequency is Drude's, unscreened. All electrons are taken to have one mean free path λ, which isn't calculated. Correlations that make electrons heavier are left out.", "These are the figures of the magnetic order that is given, and can change much with that order.", "The remaining notes are on the crystal's structure and ground state.", "r²SCAN can give a metal moments that are too large, or that the real one lacks, and can choose the wrong order."], "caution": "The crystal's structure or ground state is in some doubt; see the notes after the results.", "values": {"plasma_frequency_eV": 4.11, "rms_fermi_velocity_1e5_m_per_s": 3.24, "resistivity_times_mean_free_path_1e-16_ohm_m2": 10.5, "lowest_plasma_frequency_eV": 4.06, "highest_plasma_frequency_eV": 4.19, "resistivity_times_mean_free_path_along_best_axis_1e-16_ohm_m2": 10.5, "resistivity_times_mean_free_path_along_worst_axis_1e-16_ohm_m2": 10.6}, "structure": {"cell": {"a": 2.902, "c": 10.692}, "sites": [["Ti", "1a", 0, 0, 0], ["Ti", "2g", 0, 0, 0.3232], ["Rh", "2h", 0.5, 0.5, 0.1535], ["Pt", "1d", 0.5, 0.5, 0.5]], "relaxed_in": "r²SCAN", "starting_structure": "a calculated one from the Alexandria database"}, "ground_state": {"method": "r²SCAN", "program": "dft", "energy_above_hull_meV_per_atom": 35, "magnetic_order": "antiferromagnetic", "kind_of_order_is_decided_in_this_method": false}, "notes_on_the_results": {"notes": ["The plasma frequency is 4.06 eV in the ab plane and 4.19 along c, with a root mean square of 4.11. On their own k-mesh, these sums have 0.92 states per eV and atom at the Fermi level.", "The resistivity times λ is 10.6 × 10⁻¹⁶ Ω m² in the ab plane and 10.5 along c, with a harmonic mean of 10.5.", "The remaining notes are on the crystal's structure and ground state.", "The magnetic order is undecided, since the lowest states are too close to rank with confidence."]}, "run_times": {"this_property": ["r²SCAN single point with band energies, 8 runs (12 atoms, 576 k-points, spin-polarised): from 18 s (bands at 63 k-points) to 60 s (bands at 320 k-points) on 16 vCPUs, summing to 5.0 min.", "BoltzTraP2, band interpolation and Boltzmann transport, 4 runs (12 atoms): from 8 s (28 bands, 63 irreducible k-points) to 13 s (32 bands, 765 irreducible k-points) on 4 vCPUs (AMD EPYC), summing to 43 s.", "Together these used 83 vCPU-minutes."]}}